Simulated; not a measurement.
{"formula": "RbPuSnI6", "space_group": "P312", "property": "phonon spectrum", "method": {"name": "harmonic phonons by finite displacements in r²SCAN+rVV10", "program": "The DFT code for the forces and phonopy 4.13 for the interpolation, with our own scripts for the force constants and sums"}, "notes": ["The force constants are from frozen waves at 6 distinct wavevectors, on a superlattice that is at least 15 Å across.", "Its magnetic state has less symmetry than its space group, as has any distortion that comes with it, which can split modes, and where it makes two kinds of one named point, the softer is listed.", "The LO–TO splitting is from Born charges and ε∞ found by perturbation theory with PBEsol+U, on the crystal as relaxed in PBEsol+U, with a U of 4 eV on Pu, so the longitudinal modes and the highest frequency are less sure than the rest.", "The optical frequencies at Γ are without the shift of the longitudinal modes.", "The zone's boundary is listed only where a wave doubles the cell.", "The dispersion's lines are in the reciprocal axes of the conventional cell, and run from Γ up to the wave that doubles the primitive cell. A point with * is interpolated, which is least sure for the lowest branches, and can make a real mode imaginary. At ζ = 0 the longitudinal modes have their shift for that direction. The moments make some equivalent directions unlike. Each line is only one of those, and its indices don't say which.", "A negative frequency is an imaginary one.", "The vibrations are calculated without spin–orbit coupling, which can shift them with such heavy atoms.", "We haven't tested the vibrations of any compound of Np, Pu, Am or Cm against measurement.", "The remaining notes are on the crystal's structure and ground state.", "A partly filled 5f shell has several states in r²SCAN, and a calculation can end in one that is up to 0.1 eV per atom above the lowest, with another gap and another ranking of the magnetic orders.", "r²SCAN puts the filled 5f levels of plutonium too high and the empty ones too low, so the real gap may be much wider than r²SCAN's, as it was by 1.5 to 2 eV in our tests of three dioxides.", "With spin–orbit coupling a gap in r²SCAN+rVV10 is usually too narrow, so it needn't be nearer the real one than the gap without.", "r²SCAN+rVV10 can choose the wrong magnetic order, or give one to a crystal that really has none."], "caution": "Some of these results are doubtful; see the notes after them.", "values": {"has_imaginary_modes": null, "most_imaginary_frequency_cm-1": null, "most_imaginary_at": null, "highest_frequency_cm-1": null, "optical_frequencies_at_gamma_cm-1": null, "highest_longitudinal_frequency_at_gamma_cm-1": null, "frequencies_at_zone_boundary_cm-1": null, "dispersion_cm-1": null, "density_of_states": null, "mean_frequency_cm-1": null, "zero_point_energy_meV_per_atom": null, "vibrational_entropy_J_per_K_mol_atoms": null, "isochoric_heat_capacity_J_per_K_mol_atoms": null}, "structure": {"cell": {"a": 8.08, "c": 7.541}, "sites": [["Rb", "1a", 0, 0, 0], ["Pu", "1d", "1/3", "2/3", 0.5], ["Sn", "1f", "2/3", "1/3", 0.5], ["I", "6l", 0.0058, 0.3753, 0.259]], "relaxed_in": "r²SCAN+rVV10", "starting_structure": "a calculated one from the Alexandria database"}, "ground_state": {"method": "r²SCAN+rVV10", "program": "dft", "energy_above_hull_meV_per_atom": 36, "magnetic_order": "ferromagnetic", "kind_of_order_is_decided_in_this_method": false}, "notes_on_the_results": {"notes": ["Harmonic force constants are symmetric, but those from this crystal's frozen waves depart from that by up to 0.83 eV/Å², where under 0.01 is usual. So the waves' forces are unsound, perhaps because the electrons didn't keep one state as the atoms moved, and they don't show whether the crystal would distort. None of the spectrum's numbers counts as a value.", "There are imaginary modes at 5 of the 6 wavevectors that were calculated. The lowest calculated mode is 59i cm⁻¹ at A. It has 87% of its kinetic energy on I. I moves furthest.", "The sums over the modes don't count as values, since they need every mode to be real. With every imaginary mode, which is 6.7% of all, taken as a real one of the same size, the sums over the zone give a mean frequency of 68 cm⁻¹, a zero-point energy of 12.6 meV per atom, and at 298 K an entropy of 58.6 and a heat capacity of 24.7 J/(K·mol of atoms).", "The forces are those of its calculated ferromagnetic order at 0 K.", "The remaining notes are on the crystal's structure and ground state.", "The ground state's moments on plutonium are the spins alone, without the orbital moments that spin–orbit coupling brings. The real moments on plutonium, and their order, may be quite different, or they may vanish.", "The magnetic order is undecided, since the lowest states are too close to rank with confidence.", "A distortion to a lower symmetry strains the crystal by up to 0.5% and shifts atoms by up to 0.03 Å, which is averaged out in the structure that is given."], "on_the_method": {"known_error": "This calculation's forces are unsound, so the errors that the method had in our tests don't apply to it."}}, "run_times": {"this_property": ["r²SCAN+rVV10 single point, 128 runs (spin-polarised): from 8.4 min (9 atoms, 4×4×4 k-mesh) to 80 min (18 atoms, 32 k-points) on 16 vCPUs, summing to 71 h.", "PBEsol+U single point, 5 runs (spin-polarised): from 88 s (18 atoms, 8 k-points, light settings) to 3.5 min (9 atoms, 90 k-points) on 4 vCPUs (Intel Xeon), summing to 13 min.", "PBEsol+U single point (18 atoms, 12 k-points, spin-polarised): 3.8 min on 16 vCPUs (Intel Xeon).", "PBEsol+U search for the lowest filling of the orbitals, 2 runs (18 atoms, 4 k-points, spin-polarised, light settings): 2.0 to 10 min each on 4 vCPUs (Intel Xeon).", "PBEsol+U relaxation, 2 runs (18 atoms, spin-polarised): 6.4 min (48 k-points, 2 steps) and 6.8 min (12 k-points, 8 steps) on 16 vCPUs (Intel Xeon).", "PBEsol+U single point with band energies, 3 runs (9 atoms, 90 k-points, spin-polarised): from 66 s (bands at 30 k-points) to 90 s (bands at 34 k-points) on 16 vCPUs (Intel Xeon), summing to 3.9 min.", "PBEsol+U DFPT permittivity and Born charges with their ground state (9 atoms, 32 k-points, 240-point k-mesh for the field's response in a reduced basis, spin-polarised): 7.6 min on 32 vCPUs (Intel Xeon).", "phonopy, phonon spectrum and thermal properties from given force constants (9 atoms): 3 s on 4 vCPUs (AMD EPYC).", "phonopy, phonon density of states from given force constants (9 atoms): 2 s on 4 vCPUs (AMD EPYC).", "phonopy, phonon dispersion from given force constants (9 atoms): 2 s on 4 vCPUs (AMD EPYC).", "Together these used 1151 vCPU-hours."]}}